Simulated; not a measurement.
{"formula": "MgH2", "space_group": "Pbcn", "property": "electronic permittivity and Born charges", "method": {"name": "HSE06 perturbation theory, with the ions held, on the structure from r²SCAN", "program": "dft", "known_error": "In our tests of HSE06 on 19 crystals without moments, the electronic permittivity was typically 2% from the measured one, and at worst 35% too low."}, "notes": ["The indices and the reflectance, at normal incidence, hold well below the gap and above the vibrations, and the polarisability is by Clausius and Mossotti's relation. A single permittivity is a mean over directions, and the single index and the reflectance follow from the mean electronic permittivity. The principal indices are listed lowest first, and the birefringence is their spread.", "Tensors have x along a and y in the plane of a and b, and a Born tensor is that of the atom at its site's listed position, with a row for each direction of the field.", "The structure's stability wasn't tested in HSE06.", "The remaining notes are on the crystal's structure and ground state.", "The gap in r²SCAN is typically 20 to 30% too narrow, by our tests."], "structure": {"cell": {"a": 4.474, "b": 5.402, "c": 4.903}, "sites": [["Mg", "4c", 0, 0.1658, 0.25], ["H", "8d", 0.2281, 0.1099, 0.5804]], "relaxed_in": "r²SCAN", "starting_structure": "a calculated one from the Materials Project"}, "values": {"electronic_permittivity": 3.75, "refractive_index": 1.94, "principal_refractive_indices": [1.92, 1.943, 1.944], "birefringence": 0.024, "reflectance_below_the_gap": 0.102, "electronic_polarisability_Å3_per_formula_unit": 3.38, "electronic_permittivity_tensor": [[3.69, 0, 0], [0, 3.77, 0], [0, 0, 3.78]], "born_charges_e": [{"site": "Mg", "mean": 1.91, "tensor": [[1.85, 0, -0.06], [0, 1.93, 0], [-0.03, 0, 1.94]]}, {"site": "H", "mean": -0.95, "tensor": [[-0.93, -0.17, -0.12], [-0.18, -0.97, 0.02], [-0.11, 0.02, -0.97]]}]}, "measured": ["Measured on MgH2 (P42/mnm): refractive index 1.95 (at 589 nm, middle principal value).", "Measured on MgH2 (P42/mnm): refractive index 1.96 (at 589 nm, greatest principal value)."], "ground_state": {"method": "r²SCAN", "program": "dft", "energy_above_hull_meV_per_atom": 0, "magnetic_order": "none"}, "run_times": {"this_property": ["HSE06 single point (12 atoms, 24 k-points): 6 s on 16 vCPUs (Intel Xeon).", "HSE06 DFPT permittivity and Born charges with their ground state (12 atoms, 24 k-points, further k-points of its own for the field's response): 41 s on 16 vCPUs (Intel Xeon).", "Together these used 13 vCPU-minutes."]}}